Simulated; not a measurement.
{"formula": "RhTe6Br3", "space_group": "R-3c", "property": "surface energy and band edges", "of": {"face": "(0 2 -2 1)", "termination": "2 Te, with Te at 0.23 Å beneath it as cut"}, "method": {"name": "r²SCAN+rVV10 on a slab, with HSE06 for the band edges that are marked so", "program": "dft", "known_error": "In our tests on ten faces, ionisation energies were on average 0.4 eV off in HSE06 and 0.8 in r²SCAN, and up to 1.1 and 1.7 too low (MgO), and seven faces' affinities 0.3 and 0.4 eV off on average, and up to 0.9 and 1.2; the surface energy is untested."}, "notes": ["The band edges are the crystal's own, and leave out the face's states in the gap.", "Layers, chains or molecules can stay where the learned potential left them, with forces under the limit, so the outer atoms' moves are unsure.", "The cut breaks 3.5 Rh–Te (2.68 Å), 3.5 Te–Br (2.93 Å) and 1.7 Te–Te (2.88 Å) bonds per nm², for the two new faces together.", "The slab is bare and stoichiometric. A learned potential (PET-OMat) chose its cut and starting positions, from which r²SCAN+rVV10 relaxed it, with its middle held. A reconstruction may have been missed.", "The remaining notes are on the crystal's structure and ground state.", "In our tests on compounds of Rh, Ir, Pd, Pt or Au with oxygen or a halogen, the gap in r²SCAN+rVV10 was typically 30 to 50% narrower than HSE06's, which may itself be too wide.", "With spin–orbit coupling a gap in r²SCAN+rVV10 is usually too narrow, so it needn't be nearer the real one than the gap without."], "caution": "Some of these results are doubtful; see the notes after them.", "values": {"surface_energy_J_per_m2": 0.41, "ionisation_energy_eV": 6.01, "electron_affinity_eV": 4.71, "ionisation_energy_hse06_eV": 6.25, "electron_affinity_hse06_eV": 4.57, "gap_at_face_eV": 0.84, "filled_surface_states_above_valence_top_eV": 0.46, "tensile_surface_stress_averaged_over_directions_N_per_m": 0.3, "outer_atoms_move_out_from_slab_middle_A": {"Te": -0.07}}, "structure": {"cell": {"a": 14.77, "c": 9.807}, "sites": [["Rh", "6a", 0, 0, 0.25], ["Te", "36f", 0.0742, 0.1718, 0.0942], ["Br", "18e", 0.7304, 0, 0.25]], "relaxed_in": "r²SCAN+rVV10", "starting_structure": "a calculated one from the Materials Project", "slab": {"atoms": 60, "thickness_A": 16.1, "surface_cell": {"a": 10.75, "b": 10.75, "gamma": 93.2}}}, "ground_state": {"method": "r²SCAN+rVV10", "program": "dft", "energy_above_hull_meV_per_atom": 0, "magnetic_order": "none"}, "notes_on_the_results": {"notes": ["Relaxing forms new Rh–Br bonds of 2.62 Å.", "It moves Te atoms by up to 2.3 Å, so the values are of a face that has rearranged, and may no longer end as it was cut.", "The band edges in HSE06 rest on its gap for the crystal, of 1.68 eV. In our tests on eight semiconductors of Ru or Ir, HSE06's gaps were 0.3 eV wider than measured on average, and r²SCAN's were the nearer in six.", "The values leave out spin–orbit coupling, which takes the crystal's gap from 1.30 to 1.03 eV, and can move both band edges.", "Another cut of this face, which the learned potential puts about as low or lower, wasn't calculated to the end or failed a check.", "The remaining notes are on the crystal's structure and ground state.", "The ground state's band edges weren't searched for again with spin–orbit coupling, so its gap with that may be too wide."]}, "run_times": {"this_property": ["The learned potential PET-OMat, first guess at the structure, which DFT may not use (20 atoms): 11 s on 4 vCPUs (AMD EPYC).", "The learned potential PET-OMat, screening and relaxations of candidate slabs, 4 runs: from 87 s (at most 128 atoms, 1 face) to 7.7 min (at most 128 atoms, 14 faces) on 16 vCPUs (Intel Xeon), summing to 14 min.", "r²SCAN+rVV10 relaxation in a fixed cell, 8 runs (cell with vacuum): from 39 s (40 atoms, 4 k-points, 5 steps) to 5.4 min (60 atoms, 9 k-points, 7 steps) on 16 vCPUs (Intel Xeon), summing to 16 min.", "r²SCAN+rVV10 single point, 12 runs: from 18 s (20 atoms, 63 k-points) to 2.1 min (100 atoms, 6 k-points, cell with vacuum) on 16 vCPUs (Intel Xeon), summing to 9.5 min.", "r²SCAN+rVV10 single point, 3 runs (20 atoms): from 18 s (20 k-points) to 36 s (36 k-points) on 4 vCPUs (Intel Xeon), summing to 82 s.", "r²SCAN+rVV10 single point with band energies, 4 runs (cell with vacuum): from 90 s (60 atoms, 9 k-points, bands at 14 k-points) to 6.4 min (100 atoms, 6 k-points, bands at 12 k-points) on 16 vCPUs (Intel Xeon), summing to 13 min.", "r²SCAN+rVV10 single point with band energies (20 atoms, 3×3×3 k-mesh, bands at 1 k-point): 11 s on 4 vCPUs (Intel Xeon).", "HSE06 single point with band energies (20 atoms, 3×3×3 k-mesh, bands at 2 k-points): 1.8 min on 16 vCPUs (Intel Xeon).", "HSE06 single point, 3 runs (cell with vacuum): from 2.9 min (40 atoms, 4 k-points) to 5.8 min (60 atoms, 2 k-points) on 16 vCPUs (Intel Xeon), summing to 14 min.", "Together these used 18 vCPU-hours.", "These runs were for 4 cuts of its faces together."]}}